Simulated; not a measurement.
{"subject": "Segregation of Au to the coincidence interface of Cu(111) with N-terminated WC-type TaN(0001)", "series": ["Guests at the coincidence interface of Cu(111) with N-terminated WC-type TaN(0001), in which the guest changes", "Au at the interfaces of Cu (fcc), in which the other material or the faces that meet changes"], "method": "Plane-wave PAW r²SCAN, at a cutoff of 510 eV, with no spin–orbit coupling, zero-point energy or entropy. The periodic cell has 147 sites and one guest for every 0.66 nm² of the interface, 8.8 Å from its images. Its size is fixed, and its second interface, whose atoms are held, is 14.0 Å away across the Cu. The learned potential PET-MAD proposed forms at the interface from 19 starts. r²SCAN relaxed 4 of those forms, mostly the likeliest to be lowest. The perfect crystal, in a cell of 108 sites, was searched likewise. The starts had the guest both on sites and in holes, and an atom that it replaces goes to the perfect crystal. A guest beside a vacancy wasn't tried, and a large one may lie lower there. Nor was it tried on the sites of the TaN or inside that, where it may lie lower. Relaxations ran to 0.015 eV/Å, looser than the program's default, on 6 k-points with a Gaussian smearing of 0.25 eV. Each energy is a single point on 35 k-points, at a smearing of 0.15 eV, with a search for lower electronic states, extrapolated to no smearing. In those the program solves a few k-points and interpolates to the rest, which isn't its default, and the search's trials take a coarser mesh. The other cells' meshes are about as dense. The other methods are such single points on r²SCAN's lowest structures, scaled to their own volume of Cu: PBEsol (480 eV, lengths × 0.9964) and RPBE (480 eV, lengths × 1.0269). Neighbours are an element's atoms up to 1.25 times as far as its nearest. A segregation energy is a form's energy less that of the guest's lowest form in the perfect crystal, so a negative one means that the interface binds it. Whether the guest would dissolve or precipitate isn't tested.", "known_errors": "In our tests on 6 cases at interfaces, twice the area moved the lowest segregation energy by 0.04 eV on average (8% of the mean size, and at most 0.11 eV), and the change in the work of separation by 0.07 eV on average (8% of the mean size, and at most 0.18 eV). Harder searches on other potentials found a form over 0.05 eV lower, in the bulk or at the interface, in none of 20 random cases, and on the faces in 4 of 20. None of those tests had a compound wire or SiO2. ", "lab_check": "Too few measurements could be compared to pass or fail our segregation energies at interfaces. Against the only one, a loosely measured enthalpy at Al's interface with Al₂O₃, r²SCAN bound the guest too weakly, by 57% of the measured size.", "clean_interface": {"method": "r²SCAN", "surface_cells_of_wire_and_partner": [4, 3], "angle_between_their_shortest_lattice_vectors_deg": 30.0, "wire_strain_percent": 0, "partner_principal_strains_percent": [-0.6, -0.6], "wire_thickness_A": 14.0, "partner_thickness_A": 9.9, "wire_atoms_in_a_full_layer": 12, "wire_atoms_added_at_the_interface": 0, "wires_outer_layers": [{"atoms": 12, "spacing_from_the_partners_first_layer_A": 1.65}], "pairs_across_the_interface": {"Cu-N": {"shortest_A": 1.88, "within_2.44_A": {"pairs_per_nm2": 31.6, "mean_A": 2.1}}, "Cu-Ta": {"shortest_A": 2.92, "within_3.62_A": {"pairs_per_nm2": 40.6, "mean_A": 3.34}}}, "work_of_parting_one_layer_within_the_wire_J_m2": 3.32, "found_by": "learned potentials' searches over translations and the number of the wire's atoms, with the lowest forms relaxed in r²SCAN. The orientation and termination were chosen, and the interface was kept sharp."}, "in_the_perfect_crystal": [{"form": "in place of Cu", "r²SCAN": {"site_without_the_guest": {"neighbours": "12 Cu at a mean 2.53 Å", "Voronoi_volume_A3": 11.4}, "guest_to_neighbours_A": {"Cu": [2.6, 2.6, 2.6, 2.6, 2.6, 2.6, 2.6, 2.6, 2.6, 2.6, 2.6, 2.6]}, "guest_Voronoi_volume_A3": 12.4, "largest_move_of_the_host_A": 0.07, "guest_Bader_charge_e": -0.59}}], "at_the_interface": [{"form": "in place of Cu, 2.8 Å from the plane (the roomiest site)", "such_places_per_nm2": 4.52, "r²SCAN": {"site_without_the_guest": {"neighbours": "12 Cu at a mean 2.54 Å", "Voronoi_volume_A3": 11.5}, "guest_to_neighbours_A": {"Cu": [2.58, 2.58, 2.58, 2.59, 2.59, 2.59, 2.6, 2.6, 2.6, 2.64, 2.64, 2.64]}, "guest_Voronoi_volume_A3": 12.5, "largest_move_of_the_host_A": 0.08, "guest_Bader_charge_e": -0.58, "segregation_energy_eV": -0.02}}, {"form": "in place of Cu, 2.9 Å from the plane", "such_places_per_nm2": 13.55, "r²SCAN": {"site_without_the_guest": {"neighbours": "12 Cu at a mean 2.53 Å", "Voronoi_volume_A3": 11.4}, "guest_to_neighbours_A": {"Cu": [2.5, 2.56, 2.56, 2.58, 2.59, 2.59, 2.6, 2.61, 2.61, 2.62, 2.62, 2.66]}, "guest_Voronoi_volume_A3": 12.3, "largest_move_of_the_host_A": 0.08, "guest_Bader_charge_e": -0.58, "segregation_energy_eV": 0.07}}, {"form": "in place of Cu, 1.0 Å from the plane (the tightest site)", "such_places_per_nm2": 4.52, "r²SCAN": {"site_without_the_guest": {"neighbours": "1 N at a mean 1.88 Å and 9 Cu at a mean 2.50 Å", "Voronoi_volume_A3": 10.5}, "guest_to_neighbours_A": {"N": [2.06], "Cu": [2.48, 2.48, 2.48, 2.56, 2.56, 2.57, 2.64, 2.64, 2.64]}, "guest_Voronoi_volume_A3": 11.7, "largest_move_of_the_host_A": 0.16, "guest_Bader_charge_e": -0.29, "segregation_energy_eV": 0.66}}, {"form": "in place of Cu, 0.8 Å from the plane", "such_places_per_nm2": 13.55, "r²SCAN": {"site_without_the_guest": {"neighbours": "2 N at a mean 2.13 Å, 9 Cu at a mean 2.54 Å and 3 Ta at a mean 3.39 Å", "Voronoi_volume_A3": 10.9}, "guest_to_neighbours_A": {"N": [2.4, 2.41], "Cu": [2.5, 2.51, 2.53, 2.53, 2.59, 2.59, 2.6, 2.6, 2.62], "Ta": [3.18, 3.84, 3.85]}, "guest_Voronoi_volume_A3": 12.0, "largest_move_of_the_host_A": 0.18, "guest_Bader_charge_e": -0.23, "segregation_energy_eV": 0.89}}], "lowest_form": {"segregation_energy_eV": {"r²SCAN": -0.02, "PBEsol": -0.04, "RPBE": -0.07}, "agreement": "In RPBE the interface binds the guest. In r²SCAN and PBEsol the value is within 0.05 eV of zero. They span 0.05 eV, or 71% of the largest."}, "cohesion": {"method": "The cell is parted between its two materials by 13 Å of vacuum, with a dipole correction, and relaxed. The change in the work of separation is the guest's energy on the faces less that in its lowest form at the interface (Rice and Wang's measure), so a positive one strengthens it and a negative one embrittles it. This is ideal brittle parting, with no plasticity, and it matters only as far as the guest gathers there. r²SCAN relaxed 6 forms on the faces, all but one from the potential. The two materials stay joined at the cell's second interface.", "lab_check": "This sort missed its lab check, of the sign of a guest's effect on adhesion. With the guest in the lowest form that counted on either face, r²SCAN (in some cases r²SCAN+rVV10) had the right sign in 12 of 13 cases where it lowers a measured adhesion, and in 6 of 11 where it raises one (3 of 11 before we found values on oxides' faces unsound, and stopped counting them). With the guest kept on the wire's face those were 9 of 13 and 9 of 11. Most of the measurements are loose, and a bare face can be far more reactive than a real one.", "doubts": ["Some of these results are doubtful; see the notes after them."], "with_the_guest_on_the_face_of_the_wire": {"form": "in place of Cu, 0.2 Å beyond the outermost plane of the face of Cu", "r²SCAN": {"site_without_the_guest": {"neighbours": "9 Cu at a mean 2.52 Å"}, "guest_to_neighbours_A": {"Cu": [2.59, 2.59, 2.59, 2.59, 2.59, 2.59, 2.7, 2.7, 2.7]}, "largest_move_of_the_host_A": 0.06, "guest_Bader_charge_e": -0.53, "change_in_work_function_eV": 0.05, "segregation_energy_eV": -0.63}, "change_in_work_of_separation_eV_per_guest": {"r²SCAN": -0.61, "PBEsol": -0.54, "RPBE": -0.44}, "at_this_coverage": {"r²SCAN": {"J_m2": -0.15, "percent_of_the_clean_work": -6.2}}, "agreement": "The methods agree on the sign. In r²SCAN, PBEsol and RPBE it lowers the work of separation of the interface. They span 0.17 eV, or 28% of the largest."}, "with_the_guest_on_the_face_of_the_other_material": {"form": "added, on an atom of Ta that has come out through the N layer of the face of TaN", "r²SCAN": {"guest_to_neighbours_A": {"Ta": [2.49]}, "largest_move_of_the_host_A": 0.06, "guest_Bader_charge_e": -0.47, "change_in_work_function_eV": 1.07, "segregation_energy_eV": -0.08}, "change_in_work_of_separation_eV_per_guest": {"r²SCAN": -0.05, "PBEsol": 0.33, "RPBE": -0.53}, "at_this_coverage": {"r²SCAN": {"J_m2": -0.01, "percent_of_the_clean_work": -0.5}}, "agreement": "The methods disagree on the sign. In RPBE it lowers the work of this parting, which isn't the easiest. In PBEsol it raises the work of this parting, which isn't the easiest. In r²SCAN the value is within 0.05 eV of zero. They span 0.86 eV, or 162% of the largest."}, "notes_on_the_results": {"doubts": ["Relaxed again without the guest, the host of the form on the TaN ends in another form, 0.75 eV below the clean parted cell in r²SCAN. The guest's energies there count from that host. If it takes that form only once the guest has gone, they're too high by as much.", "In r²SCAN, on the faces, the cell without the guest is magnetic, which may be an artefact.", "So its faces are metastable, and the value of a guest that disturbs them is unsure by up to about 1.1 eV."]}}, "structure": {"about": "The lowest form at the interface, relaxed in r²SCAN, in Å, from the guest outwards. The interface is normal to z.", "cell": [[7.585, 4.379, 0.0], [-7.585, 4.379, 0.0], [0.0, 0.0, 23.935]], "atoms": "Au 0.00 0.00 0.00; Cu 1.27 2.24 -0.09; Cu 1.30 -2.23 -0.09; Cu -2.58 -0.02 -0.09; Cu 1.33 -0.70 2.11; Cu -0.06 1.50 2.12; Cu -1.27 -0.80 2.11; Cu 2.60 -0.02 -0.09; Cu -1.28 2.26 -0.09; Cu -1.32 -2.24 -0.09; Cu 1.28 0.74 -2.18; Cu -1.28 0.74 -2.18; Cu 0.00 -1.49 -2.18; Cu 2.52 1.46 1.84; Cu 0.00 -2.92 1.84; Cu -2.53 1.45 1.84; N -0.01 0.00 3.62; Cu 2.53 -1.46 -2.16; Cu 0.00 2.92 -2.16; Cu -2.53 -1.46 -2.16; Cu 1.29 3.62 2.05; Cu 2.49 -2.93 2.05; Cu -3.78 -0.69 2.05; Cu 3.78 -2.20 -0.09; Cu 0.01 4.37 -0.09; Cu -3.79 -2.17 -0.09; Cu 3.83 -0.78 2.04; Cu 3.81 0.73 -2.14; Cu -3.81 0.73 -2.15; Cu 1.26 -0.73 -4.22; Cu 0.00 1.46 -4.22; Cu -1.27 -0.73 -4.22; N 2.52 -1.46 3.61; N -0.01 2.92 3.61; N -2.54 -1.46 3.61; N 2.52 1.46 3.72; N -0.01 -2.92 3.72; N -2.53 1.46 3.72; Cu 5.06 0.00 -0.03; Cu -5.06 0.00 -0.03; Cu 2.53 1.46 -4.22; Cu -2.54 1.46 -4.22; Cu 0.00 -2.93 -4.22; Ta 1.68 -0.01 4.88; Ta -0.85 1.46 4.88; Ta -0.85 -1.46 4.88; Cu 4.99 1.45 2.04; Cu 5.04 -1.45 -2.14; Cu -5.05 -1.45 -2.15; Cu 3.78 -0.73 -4.21; Cu 1.26 3.64 -4.21; Cu -1.27 3.64 -4.21; Cu 2.52 -2.92 -4.21; Cu -2.53 -2.92 -4.21; Cu -3.79 -0.73 -4.21; Ta 1.68 2.92 4.87; Ta 1.68 -2.92 4.87; Ta -3.38 -0.01 4.87; N 5.05 0.00 3.61; N -5.06 0.00 3.61; Cu -0.01 0.00 -6.26; N -0.01 0.00 6.36; Ta 4.21 -1.46 4.87; Ta 4.21 1.46 4.87; Cu 6.34 -0.67 2.04; Cu 6.32 0.72 -2.14; Cu -6.32 0.72 -2.15; Cu 2.52 -0.01 -6.28; Cu 1.26 2.19 -6.28; Cu -1.27 2.19 -6.28; Cu -1.27 -2.19 -6.28; Cu 1.26 -2.19 -6.28; Cu -2.54 -0.01 -6.28; N 2.52 -1.46 6.36; N -0.01 2.92 6.36; N 2.52 1.46 6.36; N -2.54 -1.46 6.36; N -0.01 -2.92 6.36; N -2.53 1.46 6.36; Cu -0.01 4.37 -6.27; Cu 3.78 -2.19 -6.27; Cu 3.79 2.19 -6.28; Ta 1.68 0.00 7.78; Ta -0.85 1.46 7.78; Ta -0.85 -1.46 7.78; Cu 5.05 0.00 -6.25; Cu -5.06 0.00 -6.25; N 5.05 0.00 6.36; N -5.06 0.00 6.36; Ta 6.73 -0.01 4.87; Cu 1.23 0.73 -8.31; Cu 0.01 -1.45 -8.32; Cu -1.27 0.70 -8.32; Ta 1.68 2.92 7.78; Ta 1.68 -2.92 7.78; Ta -3.38 0.00 7.78; Cu 2.52 -1.46 -8.38; Cu -0.01 2.92 -8.38; Cu -2.54 -1.46 -8.38; Ta 4.21 1.46 7.78; Ta 4.21 -1.46 7.78; Cu 3.79 0.70 -8.31; Cu -3.82 0.73 -8.31; N -0.01 0.00 9.20; N 2.52 1.46 9.19; N -0.01 -2.92 9.19; N -2.54 1.46 9.19; N 2.52 -1.46 9.20; N -0.01 2.92 9.20; N -2.54 -1.46 9.20; Cu -5.05 -1.45 -8.31; Cu 5.06 -1.45 -8.31; Ta 6.74 0.00 7.78; Cu 6.29 0.73 -8.31; Cu -6.32 0.70 -8.31; N 5.05 0.00 9.20; N -5.06 0.00 9.20; Cu 1.29 -0.69 -10.43; Cu -0.06 1.46 -10.43; Cu -1.25 -0.78 -10.43; Cu 2.52 1.46 -10.23; Cu -0.01 -2.92 -10.23; Cu -2.54 1.46 -10.23; Ta 1.68 -0.01 10.68; Ta -0.85 1.46 10.68; Ta -0.85 -1.46 10.68; Cu 1.28 3.60 -10.43; Cu 2.47 -2.92 -10.43; Cu -3.77 -0.69 -10.43; Cu 3.81 -0.78 -10.43; Ta 1.68 2.92 10.68; Ta 1.68 -2.92 10.68; Ta -3.38 -0.01 10.68; Ta 4.20 -1.46 10.68; Ta 4.21 1.46 10.68; Cu 4.99 1.46 -10.43; N -0.01 0.00 11.95; N 2.52 1.46 11.83; N -0.01 -2.92 11.83; N -2.54 1.46 11.83; Cu 6.34 -0.69 -10.43; N 2.52 -1.46 11.94; N -0.01 2.92 11.94; N -2.54 -1.46 11.94; Ta 6.73 -0.01 10.68; N 5.05 0.00 11.95; N -5.06 0.00 11.95"}, "run_times": ["relaxations with the learned potential PET-MAD, which propose the guest's sites, 3 runs (108 to 147 atoms): 204 to 500 s each on 16 vCPUs (AMD EPYC).", "r²SCAN relaxation, 10 runs (108 to 147 atoms): 95 to 820 s each on 8 vCPUs (AMD EPYC, AMD EPYC 9755, Intel Xeon).", "r²SCAN single point, with a search for lower electronic states, in the DFT code, 2 runs (108 to 147 atoms): 36 to 69 s each on one H200.", "r²SCAN single point, with a search for lower electronic states, in the DFT code (108 atoms): 665 s on 16 vCPUs (AMD EPYC).", "PBEsol stresses of the perfect crystal, for its lattice, in the DFT code (1 atoms): 4 s on 16 vCPUs (AMD EPYC).", "PBEsol single point, with a search for lower electronic states, in the DFT code (108 atoms): 638 s on 16 vCPUs (Intel Xeon).", "PBEsol single point, with a search for lower electronic states, in the DFT code, 3 runs (108 to 147 atoms): 22 to 58 s each on one H200.", "RPBE stresses of the perfect crystal, for its lattice, in the DFT code (1 atoms): 5 s on 16 vCPUs (AMD EPYC).", "RPBE single point, with a search for lower electronic states, in the DFT code (108 atoms): 343 s on 16 vCPUs (Intel Xeon).", "RPBE single point, with a search for lower electronic states, in the DFT code, 6 runs (108 to 148 atoms): 30 to 117 s each on one H100.", "r²SCAN single point, with a search for lower electronic states, in the DFT code, 9 runs (147 to 148 atoms): 57 to 206 s each on one H100.", "PBEsol single point, with a search for lower electronic states, in the DFT code, 5 runs (147 to 148 atoms): 31 to 54 s each on one H100.", "RPBE single point, with a search for lower electronic states, in the DFT code, 2 runs (147 atoms): 35 to 98 s each on one H200.", "r²SCAN relaxation, in which at least one calculation stopped for want of memory: 234 s on 8 vCPUs (AMD EPYC).", "r²SCAN relaxation (147 atoms): 21 s on one H200.", "r²SCAN relaxation, 8 runs (147 to 148 atoms): 17 to 36 s each on one H100."]}